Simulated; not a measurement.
{"formula": "NbCoRuIn", "space_group": "F-43m", "property": "orbital make-up of the electronic states", "method": {"name": "r²SCAN, with Löwdin's projections of the states", "program": "our DFT code", "known_error": "In our tests on 61 crystals, our DFT code and VASP agreed within 0.05 eV on a centre and 1 point on a share nine times in ten, but another choice of orbitals often changes a share by 10 to 60% of itself, and typically moves a centre by 0.1 eV, or by 0.3 for an early metal's d and 0.7 for a metal's p."}, "notes": ["Our DFT code projects the states on free atoms' orbitals, made orthogonal by Löwdin's method, and our own script averages over energy, so counts and shares are approximate.", "A shell's centre is the mean energy of the middle 80% of its filled states, over all its element's atoms, and its marks are the means around their 10% and 90% points. Its count includes its share of the bonds, so a formally empty shell has one too.", "Energies are from the Fermi level, and states are counted down to −12 eV, or −17 for Nb 4d, In 5s and In 5p. A shell may have gaps between its marks, so its centre is a mean and needn't be a level. Weight in a distant band can pull a mark far out, and the centre too.", "Densities of states are of both spins, and are converged to about 5%, except beside narrow peaks and in dips. Those at the Fermi level are averaged over about 0.1 eV, so beside a steep edge they take in its tail.", "The rest of the states lies in shells that aren't named, such as most elements' outer s, or in no orbital, as between the atoms. Most metals' empty p shells aren't projected on, so their neighbours' counts and shares take in part of that weight.", "These states are calculated without spin–orbit coupling, which would split In 5p.", "The remaining notes are on the crystal's structure and ground state.", "r²SCAN puts the magnetic metals Cr, Fe and Co too low in energy beside many of their compounds, so one that has been made can seem unstable, most of all where that element is among its competing phases.", "r²SCAN can give a metal moments that are too large, or that the real one lacks, and can choose the wrong order."], "values": {"filled_shells": {"Nb 4d": {"electrons_per_atom": 4.1, "centre_eV": -2.87, "lower_mark_eV": -5.4, "upper_mark_eV": -1.0}, "Co 3d": {"electrons_per_atom": 7.8, "centre_eV": -2.35, "lower_mark_eV": -3.9, "upper_mark_eV": -0.9}, "Ru 4d": {"electrons_per_atom": 7.4, "centre_eV": -2.51, "lower_mark_eV": -4.5, "upper_mark_eV": -1.0}, "In 5s": {"electrons_per_atom": 1.1, "centre_eV": -7.02, "lower_mark_eV": -8.4, "upper_mark_eV": -2.8}, "In 5p": {"electrons_per_atom": 2.4, "centre_eV": -3.5, "lower_mark_eV": -5.6, "upper_mark_eV": -1.0}}, "states_at_the_fermi_level_per_eV_per_atom": 0.42, "mean_states_per_eV_per_atom_in_ranges_from_the_fermi_level": {"−1.5 to 0 eV": 0.85, "−0.3 to 0 eV": 0.34, "0 to 0.3 eV": 0.54, "0 to 1.5 eV": 0.73}, "shares_at_the_fermi_level_percent": {"Nb 4d": 31, "Ru 4d": 26, "Co 3d": 24, "In 5p": 12, "In 5s": 1, "the rest": 6}, "states_at_the_fermi_level_per_eV_per_atom_of_its_element": {"Nb 4d": 0.53, "Co 3d": 0.41, "Ru 4d": 0.43, "In 5s": 0.011, "In 5p": 0.2}}, "structure": {"cell": {"a": 6.273}, "sites": [["Nb", "4a", 0, 0, 0], ["Co", "4c", 0.25, 0.25, 0.25], ["Ru", "4d", 0.75, 0.75, 0.75], ["In", "4b", 0.5, 0.5, 0.5]], "relaxed_in": "r²SCAN", "starting_structure": "a calculated one from the Open Quantum Materials Database"}, "ground_state": {"method": "r²SCAN", "program": "our DFT code", "energy_above_hull_meV_per_atom": 49, "magnetic_order": "antiferromagnetic"}, "notes_on_the_results": {"notes": ["Within 1.5 eV of the Fermi level the density of states, per eV and atom and averaged over about 0.1 eV, is highest (1.94) at +1.25 eV. Within 1.5 eV of the Fermi level it is lowest (0.045) at +0.65 eV."]}, "run_times": {"this_property": ["Our DFT code, r²SCAN single point with density of states (8 atoms, 384 k-points, 2,475-point k-mesh for the density of states, spin-polarised): 70 s on 16 vCPUs (Intel Xeon)."]}}